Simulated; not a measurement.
{"formula": "Au4In3Sn3", "space_group": "P3m1", "property": "Mössbauer parameters", "of": {"nucleus": "119Sn"}, "method": {"name": "r²SCAN", "program": "dft", "known_error": "In our tests its isomer shifts missed 27 measured ones by 0.12 mm/s on average, and its splittings were typically a quarter off, and too large for tin(II)."}, "notes": ["The parameters are for atoms at rest. Velocities are for the γ ray of 23.87 keV. The splitting has the sign of eQVzz, for the excited level's tabulated quadrupole moment Q of −132 mb (Stone, IAEA, INDC(NDS)-0833, 2021). A site's number counts its element's sites in the structure's order.", "The isomer shift is against CaSnO₃ or SnO₂, from the density at the nucleus by a straight line that is fitted to the measured shifts of 27 sites. How well it ranks similar crystals hasn't been tested.", "Spin–orbit coupling is left out, which can move the gradients at and beside Au, In and Sn. In our tests it moved some heavy elements' by next to nothing, and Bi's in Bi₂Se₃ by over half."], "values": {"sites": {"Sn1": {"isomer_shift_mm_per_s": 2.34, "quadrupole_splitting_mm_per_s": -0.2, "Vzz_1e21_V_per_m2": 2.39, "asymmetry": 0, "Vzz_axis": "along c (towards a neighbouring Au)"}, "Sn2": {"isomer_shift_mm_per_s": 2.55, "quadrupole_splitting_mm_per_s": -0.62, "Vzz_1e21_V_per_m2": 7.5, "asymmetry": 0, "Vzz_axis": "along c"}, "Sn3": {"isomer_shift_mm_per_s": 2.49, "quadrupole_splitting_mm_per_s": -0.58, "Vzz_1e21_V_per_m2": 7.02, "asymmetry": 0, "Vzz_axis": "along c"}}, "mean_isomer_shift_mm_per_s": 2.46}, "structure": {"cell": {"a": 4.526, "c": 13.309}, "sites": [["Au", "1a", 0, 0, 0], ["Au", "1a", 0, 0, 0.2146], ["Au", "1b", "1/3", "2/3", 0.5003], ["Au", "1b", "1/3", "2/3", 0.7129], ["In", "1a", 0, 0, 0.43], ["In", "1a", 0, 0, 0.7864], ["In", "1b", "1/3", "2/3", 0.9256], ["Sn", "1b", "1/3", "2/3", 0.2875], ["Sn", "1c", "2/3", "1/3", 0.0989], ["Sn", "1c", "2/3", "1/3", 0.6087]], "relaxed_in": "r²SCAN", "starting_structure": "a calculated one from the Alexandria database"}, "ground_state": {"method": "r²SCAN", "program": "dft", "energy_above_hull_meV_per_atom": 10, "magnetic_order": "none"}, "notes_on_the_results": {"notes": ["By Löwdin's projections, Sn1's valence shell holds 1.58 s and 2.58 p electrons, of which the p orbital along the axis of Vzz holds 0.85 electrons, and the two across it 0.87 each on average; Sn2's valence shell holds 1.68 s and 2.58 p electrons, of which the p orbital along the axis of Vzz holds 0.77 electrons, and the two across it 0.91 each on average; Sn3's valence shell holds 1.64 s and 2.60 p electrons, of which the p orbital along the axis of Vzz holds 0.78 electrons, and the two across it 0.91 each on average. These counts move charge from anions to cations, so they compare only between sites with like neighbours, and to about 0.03 electron. In our tests an imbalance of under 0.2 electron followed the gradient poorly. In a few test crystals an s electron was worth about +3.6 mm/s of shift, and a p electron −0.4."]}, "run_times": {"this_property": ["r²SCAN single point with electric field gradients, 2 runs (10 atoms): 19 s (960 k-points) and 35 s (1,944 k-points) on 16 vCPUs (AMD EPYC).", "r²SCAN single point (10 atoms, 484 k-points): 55 s on 4 vCPUs (AMD EPYC).", "Together these used 18 vCPU-minutes."]}}